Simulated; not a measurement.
{"formula": "PtTe", "space_group": "R-3m", "property": "relaxed structure and ground state", "method": {"name": "r²SCAN+D4", "program": "dft", "in_general": "The crystal is relaxed with density functional theory in a plane-wave PAW code, using r²SCAN+D4, with spin. That is r²SCAN, a meta-GGA functional, with the D4 correction for dispersion forces. DFT starts from a learned potential's guess (PET-MAD or PET-OMat) where that lies near the starting structure, and from the starting structure too where the guess goes far. A few collinear magnetic orders are tried wherever a moment survives, and the relaxation keeps the starting symmetry unless such an order lowers it. All this is at 0 K, for perfectly ordered crystals, without zero-point energy, spin–orbit coupling or a Hubbard U. D4 adds an attraction between pairs of atoms, whose strength goes by their elements, their numbers of neighbours and their estimated charges, and a term for triples. For many elements the pairs' strength can change abruptly with the number of neighbours, which put steps of up to 40 meV per atom in the energies of their measured crystals as we scaled the cells. Such steps turned up with Be, Na, Mg, K, Ca, Cr, Mn, Fe, Co, Ni, Rb, Sr, Tc, Ru, Pd, In, Sn, Cs, Ba, Eu, Re, Os, Tl and Pb, though seldom with some of them. Smaller ones, of up to about 7 meV per atom, also turned up with some of the other elements, most often Mo and W."}, "structure": {"cell": {"a": 3.968, "c": 20.269}, "sites": [["Pt", "6c", 0, 0, 0.1301], ["Te", "6c", 0, 0, 0.4026]], "relaxed_in": "r²SCAN+D4", "starting_structure": "a measured one from the Crystallography Open Database", "before_relaxation": {"space_group": "R-3m", "cell": {"a": 3.963, "c": 19.98}, "sites": [["Pt", "6c", 0, 0, 0.13], ["Te", "6c", 0, 0, 0.402]]}}, "values": {"volume_Å3_per_atom": 23.03, "density_g_per_cm3": 11.63, "formation_energy_eV_per_atom": -0.376, "band_gap_eV": 0.0, "magnetic_order": "none"}, "measured": ["Measured at an unlisted temperature: a = 3.963 Å and c = 19.980 Å (Zeitschrift für Kristallographie 193, 217, 1990; COD 8104022). The relaxed volume is 1.7% larger. In the measured cell, the relaxed fractional coordinates put every atom within 0.02 Å of its measured place."], "notes_on_the_results": {"notes": ["Relaxed PtTe: space group R-3m, 4 atoms in the primitive cell, 23.03 Å³ per atom, 11.63 g/cm³", "Neighbours: Pt has 3 Te at 2.60 Å and 3 Pt at 2.73 Å. Te has 3 Pt at 2.60 Å.", "The strongest bonds, judged by their lengths, form layers, and the shortest contact between those is Te–Te at 3.62 Å.", "Formation energy: −0.376 eV per atom, from fcc Pt (space group Fm-3m) and trigonal Te (space group P3_121).", "Magnetism: no moments. No lower state came from starting with parallel spins.", "Band gap (r²SCAN+D4): none, so it is a metal. The density of states at the Fermi level, averaged over about 0.1 eV, is 0.44 per eV per atom."]}, "run_times": {"this_calculation": ["r²SCAN+D4 single point, 4 runs (4 atoms): from 4 s (392 k-points, light settings) to 10 s (392 k-points, spin-polarised, light settings) on 4 vCPUs, summing to 25 s.", "r²SCAN+D4 relaxation, 2 runs (4 atoms): 6 s (500 k-points, 6 steps) and 36 s (2,704 k-points, 5 steps) on 4 vCPUs (AMD EPYC).", "r²SCAN+D4 single point with band energies (4 atoms, 500 k-points, bands at 266 k-points): 14 s on 4 vCPUs (Intel Xeon Platinum 8375C).", "Together these used 5.4 vCPU-minutes."]}}